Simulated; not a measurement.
{"series": "recombinative desorption, as the reaction changes (crystal: Si; face: (001)-2×1; cover of the other sites: none; site: the two atoms of one dimer; a guest atom: with one C atom in the nearest like top site that isn't bonded to the site)", "what_changes": "the reaction", "about": "These values are gathered from the members' own records, and the series may have further members that aren't given here. A pair of members is compared in the methods that have both. The methods disagree on it if two put it in opposite orders, each by more than any stated margin, and it's otherwise too close to tell if one is within that margin. Signs are counted likewise. A percentage is null where the mean size is within the margin. Agreement between methods doesn't show that they're right.", "quantities": [{"quantity": "the largest rise on the whole way from the reactants to the products, any desorption included, in eV", "methods_and_checks": ["Plane-wave PAW DFT on slabs in the DFT code, with no zero-point terms. A learned potential proposed the structures, r²SCAN+rVV10 converged them, and any other method is a single point on those. This sort of step missed our check against measurements. Against 6 measured barriers to the desorption of H₂ from Si, Ge and diamond, and of HCl and HBr from Ge, with zero-point terms added and the lowest of our mechanisms for each, r²SCAN+rVV10 was off by 0.33 eV on average (15% of their mean size), and too high in 4. On the same structures the error was 0.34 eV (15%) in HSE06-D3(BJ), 0.43 eV (19%) in rev-vdW-DF2, 0.49 eV (21%) in RPBE. Of 8 differences over 0.3 eV between those cases, r²SCAN+rVV10 had the right sign in 8, and was off by 0.63 eV (39%) on average. Most of the references rest on desorption peaks with an assumed prefactor, and are uncertain by about 15%. The largest misses, on diamond, are each for one mechanism. RPBE has no dispersion term, so can put a state that dispersion binds, as it does a large adsorbed molecule, far too high. The methods' agreement is therefore also counted without it."], "members": [{"member": "Cl* + H* → HCl(g), at the two atoms of one dimer (Si–Cl and Si–H)", "note": "No saddle was found.", "r²SCAN+rVV10": 2.94, "HSE06-D3(BJ)": 2.86, "rev-vdW-DF2": 2.68, "RPBE": 2.37}, {"member": "H* + H* → H₂(g), at the two atoms of one dimer (Si–H and Si–H)", "r²SCAN+rVV10": 2.47, "HSE06-D3(BJ)": 2.43, "rev-vdW-DF2": 2.31, "RPBE": 2.32}], "agreement": {"margin": 0.03, "all methods but RPBE": {"on_each_member's_sign": {"agree": 2, "disagree": 0}, "on_each_pair's_order": {"agree": 1, "disagree": 0}}, "all methods": {"on_each_member's_sign": {"agree": 2, "disagree": 0}, "on_each_pair's_order": {"agree": 1, "disagree": 0}}, "HSE06-D3(BJ) against r²SCAN+rVV10": {"on_each_member's_sign": {"agree": 2, "disagree": 0}, "on_each_pair's_order": {"agree": 1, "disagree": 0}, "mean_difference": -0.06, "mean_absolute_difference_as_percent_of_the_mean_size": 2.2, "mean_absolute_difference_in_changes_between_members_as_percent_of_their_mean_size": 8.5}, "rev-vdW-DF2 against r²SCAN+rVV10": {"on_each_member's_sign": {"agree": 2, "disagree": 0}, "on_each_pair's_order": {"agree": 1, "disagree": 0}, "mean_difference": -0.21, "mean_absolute_difference_as_percent_of_the_mean_size": 7.8, "mean_absolute_difference_in_changes_between_members_as_percent_of_their_mean_size": 21.3}, "RPBE against r²SCAN+rVV10": {"on_each_member's_sign": {"agree": 2, "disagree": 0}, "on_each_pair's_order": {"agree": 1, "disagree": 0}, "mean_difference": -0.36, "mean_absolute_difference_as_percent_of_the_mean_size": 13.3, "mean_absolute_difference_in_changes_between_members_as_percent_of_their_mean_size": 89.4}}}, {"quantity": "the reaction energy, in eV", "methods_and_checks": ["Plane-wave PAW DFT on slabs in the DFT code, with no zero-point terms. A learned potential proposed the structures, r²SCAN+rVV10 converged them, and any other method is a single point on those. This sort of step missed our check against measurements. Against 6 measured barriers to the desorption of H₂ from Si, Ge and diamond, and of HCl and HBr from Ge, with zero-point terms added and the lowest of our mechanisms for each, r²SCAN+rVV10 was off by 0.33 eV on average (15% of their mean size), and too high in 4. On the same structures the error was 0.34 eV (15%) in HSE06-D3(BJ), 0.43 eV (19%) in rev-vdW-DF2, 0.49 eV (21%) in RPBE. Of 8 differences over 0.3 eV between those cases, r²SCAN+rVV10 had the right sign in 8, and was off by 0.63 eV (39%) on average. Most of the references rest on desorption peaks with an assumed prefactor, and are uncertain by about 15%. The largest misses, on diamond, are each for one mechanism. RPBE has no dispersion term, so can put a state that dispersion binds, as it does a large adsorbed molecule, far too high. The methods' agreement is therefore also counted without it."], "members": [{"member": "Cl* + H* → HCl(g), at the two atoms of one dimer (Si–Cl and Si–H)", "r²SCAN+rVV10": 2.94, "HSE06-D3(BJ)": 2.86, "rev-vdW-DF2": 2.68, "RPBE": 2.37}, {"member": "H* + H* → H₂(g), at the two atoms of one dimer (Si–H and Si–H)", "r²SCAN+rVV10": 2.13, "HSE06-D3(BJ)": 2.07, "rev-vdW-DF2": 1.86, "RPBE": 1.73}], "agreement": {"margin": 0.03, "all methods but RPBE": {"on_each_member's_sign": {"agree": 2, "disagree": 0}, "on_each_pair's_order": {"agree": 1, "disagree": 0}}, "all methods": {"on_each_member's_sign": {"agree": 2, "disagree": 0}, "on_each_pair's_order": {"agree": 1, "disagree": 0}}, "HSE06-D3(BJ) against r²SCAN+rVV10": {"on_each_member's_sign": {"agree": 2, "disagree": 0}, "on_each_pair's_order": {"agree": 1, "disagree": 0}, "mean_difference": -0.07, "mean_absolute_difference_as_percent_of_the_mean_size": 2.8, "mean_absolute_difference_in_changes_between_members_as_percent_of_their_mean_size": 2.5}, "rev-vdW-DF2 against r²SCAN+rVV10": {"on_each_member's_sign": {"agree": 2, "disagree": 0}, "on_each_pair's_order": {"agree": 1, "disagree": 0}, "mean_difference": -0.265, "mean_absolute_difference_as_percent_of_the_mean_size": 10.5, "mean_absolute_difference_in_changes_between_members_as_percent_of_their_mean_size": 1.2}, "RPBE against r²SCAN+rVV10": {"on_each_member's_sign": {"agree": 2, "disagree": 0}, "on_each_pair's_order": {"agree": 1, "disagree": 0}, "mean_difference": -0.485, "mean_absolute_difference_as_percent_of_the_mean_size": 19.1, "mean_absolute_difference_in_changes_between_members_as_percent_of_their_mean_size": 21.0}}}]}